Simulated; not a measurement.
{"formula": "InSb2S4F", "space_group": "C2/m", "property": "Seebeck coefficient against doping and temperature", "of": {"carriers": "holes"}, "method": {"name": "Boltzmann equation at a constant relaxation time, on HSE06's bands with spin–orbit coupling, as our own script fitted them to its levels and r²SCAN's", "program": "The DFT code and BoltzTraP2 26.3.1", "known_error": "In our only tests with gaps over 1 eV in r²SCAN, on three oxides and TiCoSb, whose gaps reach 2.2 eV, it fell short of all 14 measured coefficients, typically by a third. Our checks add no k-points between the lines that a note describes, so a value can occasionally be off by several times what they show, above all where many bands cross near an edge, as in a supercell."}, "notes": ["Each mass is that of one parabolic band with as many holes and the same conductivity or Seebeck coefficient.", "The values without an axis are for grains of all orientations side by side. In so low a symmetry the axes are the conductivity's principal ones, which are found anew at each doping and temperature.", "While one sign of carrier conducts, the coefficient depends on how the relaxation time changes with energy, and not on its length. The second set of values has scattering in proportion to the density of states, which in doped crystals missed measurements by more, nearly always falling short, and sometimes had the wrong sign.", "The highest power factor is sought among the dopings of 10¹⁷ to 10²¹ per cm³ that give the coefficient the carriers' own sign, and leave the Fermi level within 0.5 eV of the gap.", "Doping only moves the Fermi level in the static crystal's bands, which is crude at 10²¹ per cm³. Phonon drag and polarons are left out, and whether the crystal can be so doped or so heated isn't calculated.", "The remaining notes are on the crystal's structure and ground state.", "The gap in r²SCAN+rVV10 is typically 20 to 30% too narrow, by our tests."], "values": {"net_doping_per_cm3": [1e+18, 1e+19, 1e+20, 1e+21], "seebeck_coefficient_microvolt_per_K": {"300 K": [595, 397, 203, 42], "600 K": [669, 471, 274, 104], "900 K": [722, 524, 327, 149]}, "seebeck_coefficient_with_scattering_by_density_of_states_microvolt_per_K": {"300 K": [563, 365, 173, 1], "600 K": [629, 431, 234, 49], "900 K": [672, 474, 277, 94]}, "seebeck_coefficient_by_axis_microvolt_per_K": {"best conducting": {"300 K": [585, 387, 192, 61], "600 K": [650, 452, 255, 131], "900 K": [753, 555, 358, 175]}, "second": {"300 K": [618, 420, 227, 29], "600 K": [699, 501, 304, 75], "900 K": [696, 498, 301, 119]}, "third": {"300 K": [585, 386, 189, 9], "600 K": [646, 448, 250, 81], "900 K": [698, 500, 303, 129]}}, "conductivity_over_relaxation_time_1e18_per_ohm_m_s": {"300 K": [0.019, 0.19, 1.9, 14], "600 K": [0.017, 0.17, 1.6, 13], "900 K": [0.014, 0.14, 1.4, 12]}, "conductivity_over_relaxation_time_by_axis_1e18_per_ohm_m_s": {"best conducting": {"300 K": [0.03, 0.3, 2.9, 20], "600 K": [0.023, 0.23, 2.3, 19], "900 K": [0.019, 0.19, 1.9, 18]}, "second": {"300 K": [0.018, 0.18, 1.9, 19], "600 K": [0.02, 0.2, 2.0, 15], "900 K": [0.018, 0.18, 1.7, 13]}, "third": {"300 K": [0.0092, 0.092, 0.89, 4.2], "600 K": [0.007, 0.07, 0.67, 4.0], "900 K": [0.0053, 0.053, 0.51, 3.7]}}, "undoped_seebeck_coefficient_microvolt_per_K": {"900 K": -608}, "undoped_seebeck_coefficient_with_scattering_by_density_of_states_microvolt_per_K": {"900 K": -976}, "undoped_seebeck_coefficient_by_axis_microvolt_per_K": {"best conducting": {"900 K": -572}, "second": {"900 K": -896}, "third": {"900 K": -160}}, "undoped_conductivity_over_relaxation_time_1e18_per_ohm_m_s": {"900 K": 8.1e-05}, "undoped_conductivity_over_relaxation_time_by_axis_1e18_per_ohm_m_s": {"best conducting": {"900 K": 0.0001}, "second": {"900 K": 9e-05}, "third": {"900 K": 4.9e-05}}, "undoped_carriers_of_each_sign_per_cm3": {"900 K": 1300000000000000.0}, "fermi_level_below_the_valence_band_top_eV": {"300 K": [-0.12, -0.06, 0.01, 0.15], "600 K": [-0.29, -0.17, -0.04, 0.13], "900 K": [-0.48, -0.3, -0.12, 0.1]}, "conductivity_mass_in_electron_masses": {"300 K": [1.5, 1.5, 1.5, 2.0], "600 K": [1.7, 1.7, 1.7, 2.2], "900 K": [2.0, 2.0, 2.0, 2.4]}, "seebeck_mass_in_electron_masses": {"300 K": [2.2, 2.2, 2.1, 1.4], "600 K": [1.9, 1.9, 1.9, 1.9], "900 K": [2.0, 2.0, 2.0, 2.0]}, "highest_power_factor_over_relaxation_time_1e10_W_per_m_K2_s": {"300 K": 8.3, "600 K": 16, "900 K": 26}, "doping_at_that_power_factor_per_cm3": {"300 K": 2e+20, "600 K": 4e+20, "900 K": 1e+21}, "seebeck_coefficient_at_that_power_factor_microvolt_per_K": {"300 K": 160, "600 K": 168, "900 K": 152}, "gap_of_these_bands_eV": 1.85}, "structure": {"cell": {"a": 19.84, "b": 3.77, "c": 10.92, "beta": 116.94}, "sites": [["In", "4i", 0.164, 0, 0.4598], ["Sb", "4i", 0.1982, 0, 0.0963], ["Sb", "4i", 0.4464, 0, 0.2446], ["S", "4i", 0.0355, 0, 0.2483], ["S", "4i", 0.1844, 0, 0.855], ["S", "4i", 0.2921, 0, 0.6605], ["S", "4i", 0.4075, 0, 0.9952], ["F", "4i", 0.3712, 0, 0.4718]], "relaxed_in": "r²SCAN+rVV10", "starting_structure": "a calculated one from the Open Quantum Materials Database"}, "ground_state": {"method": "r²SCAN+rVV10", "program": "dft", "energy_above_hull_meV_per_atom": 52, "magnetic_order": "none"}, "notes_on_the_results": {"notes": ["The bands are r²SCAN's, corrected by a fit to HSE06's own levels at 36 k-points. Near the edges the fit misses a point that is left out of it by about 4 meV, on average.", "The bands have a gap of 1.85 eV, against a gap of 1.44 eV in r²SCAN with spin–orbit coupling.", "Within 0.3 eV of their top, the valence bands have maxima at the zone-boundary point k = (1, 0, −0.5) (one valley), at a point near k = (0.01, 0.25, 0) (2 valleys, 0.20 eV lower) and at a point near k = (0.99, 0.12, −0.5) (2 valleys, 0.20 eV lower). Here k is in the reciprocal axes of the conventional cell. Valleys with a barrier of under 15 meV between them count as one. Where two bands cross, the interpolation can make the crossing look like a valley.", "The sums count the calculated bands' states within 1.2 eV of the band edges, with BoltzTraP2's limit on the Fermi function's argument (fd._FD_XMAX) set to 60. For the second set, our script finds the mean squared velocity at each energy in bins of 0.005 meV, on up to eight randomly shifted k-meshes.", "BoltzTraP2 interpolated the bands from 586 k-points that symmetry leaves distinct, and misses further points near the edges by about 1 meV. The crystal's lattice planes lie up to 9.7 Å apart, so each k-point near a band edge was put on a line of 12 across the zone, at right angles to those planes. As a check, the sums were repeated with lines of half as many, and with a Fourier series that is smoother from one line to the next, each time with other random shifts. That changes the given tables of Seebeck coefficients and conductivities by 2% or less, with a coefficient's size taken as at least 86 μV/K and at most 500.", "The undoped values hang on the gap, and the coefficient above all on the assumption that electrons and holes have the same relaxation time. At 900 K they hold only for a perfect crystal, since a real one's defects can outnumber so few carriers. At 300 and 600 K so few carriers cross the gap that they aren't given."]}, "run_times": {"this_property": ["r²SCAN single point (16 atoms, 36 k-points): 11 s on 4 vCPUs (AMD EPYC).", "r²SCAN single point (16 atoms, 120 k-points): 10 s on 16 vCPUs (AMD EPYC).", "r²SCAN single point with band energies, 2 runs (16 atoms, 36 k-points): 6 s (bands at 26 k-points) and 15 s (bands at 84 k-points) on 16 vCPUs (AMD EPYC).", "r²SCAN single point with band energies (16 atoms, 36 k-points, bands at 10 k-points): 15 s on 4 vCPUs (AMD EPYC).", "r²SCAN+SOC single point with band energies, 7 runs (16 atoms, 36 k-points): from 13 s (bands at 6 k-points) to 53 s (bands at 84 k-points) on 16 vCPUs, summing to 3.4 min.", "Gaussian-process model of a hybrid's correction to the bands, 3 runs: 2 s each on 4 vCPUs (Intel Xeon), summing to 6 s.", "HSE06+SOC single point with band energies, 3 runs (16 atoms, 15 k-points, light settings): from 48 s (bands at 9 k-points) to 52 s (bands at 12 k-points) on 32 vCPUs (AMD EPYC), summing to 2.5 min.", "r²SCAN+SOC single point with band energies, 4 runs (16 atoms, 36 k-points): from 47 s to 1.9 min (both of those: bands at 84 k-points) on 16 vCPUs (Intel Xeon), summing to 5.0 min.", "BoltzTraP2, band interpolation and Boltzmann transport, 3 runs (16 atoms, 11 bands): from 19 s (427 irreducible k-points) to 20 s (586 irreducible k-points) on 4 vCPUs (AMD EPYC), summing to 58 s.", "BoltzTraP2, band interpolation and search for valleys (16 atoms, 11 bands, 254 irreducible k-points): 6 s on 4 vCPUs (AMD EPYC).", "Together these used 3.8 vCPU-hours."]}}